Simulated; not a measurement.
{"formula": "Sc2Ni", "space_group": "Fd-3m", "property": "surface energy and work function", "of": {"face": "(1 1 0)", "terminations": ["half a plane of Ni, with 2 Sc at 0.14 Å beneath it as cut", "half a plane of Ni, with Sc3Ni2 at 1.44 Å beneath it as cut"]}, "method": {"name": "r²SCAN on a slab", "program": "dft", "known_error": "In our r²SCAN tests, work functions were 0.2 eV too low on average and up to 0.7 (37 faces of 16 crystals), and five elements' mean surface energies within 21% of measurement; compounds' are untested."}, "notes": ["The slab has no spin, so any moment that Ni would take up at the face is left out.", "The surface stress is rough: in our test on one face of a metal, it went from 0.8 to 1.9 N/m with the mesh and the thickness.", "The cut leaves half of one plane on each side, and a face that ends in a whole plane can have very different values.", "The cut breaks 25.3 Sc–Sc (3.12 to 3.21 Å), 22.4 Sc–Ni (2.62 to 3.12 Å) and 2.9 Ni–Ni (2.89 Å) bonds per nm², for the two new faces together.", "The slab's two sides differ, so its energy and stress are their means, and any pair of numbers is in the order of the terminations.", "The slab is bare and stoichiometric. A learned potential (PET-OMat) chose its cut and starting positions, from which r²SCAN relaxed it, with its middle held. A reconstruction may have been missed, and no other thickness was tried.", "The remaining notes are on the crystal's structure and ground state.", "A real form can lie above another if it is made at high pressure or temperature. DFT can also misrank two forms, as r²SCAN puts rutile above anatase, and hcp Co above bcc."], "caution": "The crystal's structure or ground state is in some doubt; see the notes after the results.", "values": {"mean_surface_energy_J_per_m2": 1.63, "work_function_eV": [3.28, 3.36], "mean_tensile_surface_stress_averaged_over_directions_N_per_m": 0.5, "outer_atoms_move_out_from_slab_middle_A": [{"Ni": -0.51}, {"Ni": -0.7}]}, "structure": {"origin_choice": 2, "cell": {"a": 12.063}, "sites": [["Sc", "16c", 0, 0, 0], ["Sc", "48f", 0.4389, 0.125, 0.125], ["Ni", "32e", 0.2097, 0.2097, 0.2097]], "relaxed_in": "r²SCAN", "starting_structure": "a calculated one from the Materials Project", "slab": {"atoms": 72, "thickness_A": 12.8, "surface_cell": {"a": 8.53, "b": 12.06, "gamma": 90.0}}}, "ground_state": {"method": "r²SCAN", "program": "dft", "energy_above_hull_meV_per_atom": 16, "magnetic_order": "none"}, "notes_on_the_results": {"notes": ["Another cut of this face gives 1.56 J/m², as the mean of its two sides.", "The remaining notes are on the crystal's structure and ground state.", "The crystal lies 16 meV per atom above another structure of this formula, one built by analogy with a form of Sc₂Pt, in space group Pnma."]}, "run_times": {"this_property": ["The learned potential PET-OMat, first guess at the structure, which DFT may not use (24 atoms): 8 s on 4 vCPUs (AMD EPYC).", "The learned potential PET-OMat, screening and relaxations of candidate slabs, 4 runs: from 81 s (at most 112 atoms, 1 face) to 3.9 min (at most 112 atoms, 6 faces) on 16 vCPUs, summing to 9.5 min.", "r²SCAN relaxation in a fixed cell, 7 runs (cell with vacuum): from 66 s (48 atoms, 25 k-points, 6 steps) to 7.7 min (96 atoms, 15 k-points, 13 steps) on 16 vCPUs (AMD EPYC), summing to 29 min.", "r²SCAN single point, 12 runs: from 50 s (24 atoms, 539 k-points) to 5.1 min (96 atoms, 28 k-points, cell with vacuum) on 16 vCPUs (AMD EPYC), summing to 30 min.", "Together these used 18 vCPU-hours.", "These runs were for 7 cuts of its faces together."]}}